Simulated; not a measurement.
{"formula": "Ge2Sb2Se5", "space_group": "P-3m1", "property": "Seebeck coefficient against doping and temperature", "of": {"carriers": "electrons"}, "method": {"name": "Boltzmann equation at a constant relaxation time, on r²SCAN's bands with spin–orbit coupling and without rVV10", "program": "The DFT code and BoltzTraP2 26.3.1", "known_error": "In our tests on 18 doped crystals with gaps under 1 eV in r²SCAN, it missed 76 measured coefficients by 24 μV/K in the median, and nine in ten by under 100. Our checks add no k-points between the lines that a note describes, so a value can occasionally be off by several times what they show, above all where many bands cross near an edge, as in a supercell."}, "notes": ["Each mass is that of one parabolic band with as many electrons and the same conductivity or Seebeck coefficient. Those are of the electrons alone, and count the undoped crystal's own among them.", "The values without an axis are for grains of all orientations side by side.", "While one sign of carrier conducts, the coefficient depends on how the relaxation time changes with energy, and not on its length. The second set of values has scattering in proportion to the density of states, which in doped crystals missed measurements by more, nearly always falling short, and sometimes had the wrong sign.", "Doping only moves the Fermi level in the static crystal's bands, which is crude at 10²¹ per cm³. Phonon drag and polarons are left out, and whether the crystal can be so doped or so heated isn't calculated."], "caution": "Some of these results are doubtful; see the notes after them.", "structure": {"cell": {"a": 3.997, "c": 16.174}, "sites": [["Ge", "2d", "1/3", "2/3", 0.0998], ["Sb", "2c", 0, 0, 0.3156], ["Se", "1a", 0, 0, 0], ["Se", "2d", "1/3", "2/3", 0.4114], ["Se", "2d", "1/3", "2/3", 0.8027]], "relaxed_in": "r²SCAN+rVV10", "starting_structure": "a calculated one, made by putting other elements into a structure from the Materials Project or the Crystallography Open Database and relaxing it with the learned potential PET-OMat"}, "values": {"net_doping_per_cm3": [1e+18, 1e+19, 1e+20, 1e+21], "seebeck_coefficient_microvolt_per_K": {"300 K": [-308, -147, -59, -43], "600 K": [-121, -259, -152, -84], "900 K": [30, -154, -225, -116]}, "seebeck_coefficient_with_scattering_by_density_of_states_microvolt_per_K": {"300 K": [-226, -63, -18, -9], "600 K": [-114, -144, -38, -17], "900 K": [-37, -105, -74, -24]}, "seebeck_coefficient_by_axis_microvolt_per_K": {"a": {"300 K": [-311, -151, -57, -43], "600 K": [-157, -258, -142, -83], "900 K": [-9, -176, -214, -114]}, "c": {"300 K": [-273, -109, -103, -43], "600 K": [140, -270, -251, -89], "900 K": [210, -23, -299, -126]}}, "conductivity_over_relaxation_time_1e18_per_ohm_m_s": {"300 K": [0.13, 1.1, 6.6, 67], "600 K": [0.2, 0.87, 6.6, 62], "900 K": [1.1, 1.3, 6.5, 57]}, "conductivity_over_relaxation_time_by_axis_1e18_per_ohm_m_s": {"a": {"300 K": [0.17, 1.5, 9.3, 80], "600 K": [0.27, 1.2, 8.9, 75], "900 K": [1.3, 1.6, 8.5, 69]}, "c": {"300 K": [0.036, 0.25, 1.1, 39], "600 K": [0.074, 0.2, 1.8, 37], "900 K": [0.58, 0.53, 2.5, 33]}}, "undoped_seebeck_coefficient_microvolt_per_K": {"300 K": 12, "600 K": 71, "900 K": 55}, "undoped_seebeck_coefficient_with_scattering_by_density_of_states_microvolt_per_K": {"300 K": 27, "600 K": -2, "900 K": -26}, "undoped_seebeck_coefficient_by_axis_microvolt_per_K": {"a": {"300 K": -24, "600 K": 24, "900 K": 15}, "c": {"300 K": 231, "600 K": 326, "900 K": 233}}, "undoped_conductivity_over_relaxation_time_1e18_per_ohm_m_s": {"300 K": 0.0041, "600 K": 0.19, "900 K": 1.1}, "undoped_conductivity_over_relaxation_time_by_axis_1e18_per_ohm_m_s": {"a": {"300 K": 0.0052, "600 K": 0.24, "900 K": 1.3}, "c": {"300 K": 0.0017, "600 K": 0.088, "900 K": 0.6}}, "undoped_carriers_of_each_sign_per_cm3": {"300 K": 1.5e+16, "600 K": 9.6e+17, "900 K": 7.1e+18}, "fermi_level_above_the_conduction_band_bottom_eV": {"300 K": [-0.02, 0.06, 0.2, 0.46], "600 K": [-0.1, 0.0, 0.17, 0.45], "900 K": [-0.11, -0.06, 0.13, 0.42]}, "conductivity_mass_in_electron_masses": {"300 K": [0.22, 0.26, 0.43, 0.42], "600 K": [0.31, 0.33, 0.43, 0.45], "900 K": [0.39, 0.39, 0.44, 0.49]}, "seebeck_mass_in_electron_masses": {"300 K": [0.23, 0.28, 0.43, 1.4], "600 K": [0.36, 0.4, 0.67, 1.5], "900 K": [0.63, 0.65, 0.89, 1.4]}, "highest_power_factor_over_relaxation_time_1e10_W_per_m_K2_s": {"300 K": 16, "600 K": 46, "900 K": 78}, "doping_at_that_power_factor_per_cm3": {"300 K": 5e+20, "600 K": 7e+20, "900 K": 9e+20}, "seebeck_coefficient_at_that_power_factor_microvolt_per_K": {"300 K": -69, "600 K": -102, "900 K": -125}, "with_a_coefficient_of_at_least_100_microvolt_per_K": {"highest_power_factor_over_relaxation_time_1e10_W_per_m_K2_s": {"300 K": 2.6}, "doping_at_that_power_factor_per_cm3": {"300 K": 3e+19}, "seebeck_coefficient_at_that_power_factor_microvolt_per_K": {"300 K": -101}}, "gap_of_these_bands_eV": 0.26}, "ground_state": {"method": "r²SCAN+rVV10", "program": "dft", "energy_above_hull_meV_per_atom": 41, "magnetic_order": "none"}, "notes_on_the_results": {"notes": ["The undoped crystal's own electrons and holes change the coefficient by 10 μV/K or more up to 10¹⁹ per cm³ at 600 K and up to 10¹⁹ at 900 K, and the second set's often at heavier doping and lower temperature too. Those values, of which some even have their sign reversed, hang on the gap, and on giving electrons and holes the same relaxation time. r²SCAN usually makes a gap too narrow. HSE06 gives these bands a gap of 0.38 eV.", "The bands have a gap of 0.26 eV, against a gap of 0.33 eV without spin–orbit coupling.", "The sums count the calculated bands' states within 1.2 eV of the band edges, with BoltzTraP2's limit on the Fermi function's argument (fd._FD_XMAX) set to 60. For the second set, our script finds the mean squared velocity at each energy in bins of 0.005 meV, on up to eight randomly shifted k-meshes.", "BoltzTraP2 interpolated the bands from 1,616 k-points that symmetry leaves distinct, and misses further points near the edges by about 1 meV. The crystal's lattice planes lie up to 16.2 Å apart, so each k-point near a band edge was put on a line of 16 across the zone, at right angles to those planes. As a check, the sums were repeated with lines of half as many, and with a Fourier series that is smoother from one line to the next, and on a coarser mesh of the interpolated bands, each time with other random shifts. That changes the given tables of Seebeck coefficients and conductivities by 2% or less, with a coefficient's size taken as at least 86 μV/K and at most 500.", "The undoped values hang on the gap, and the coefficient above all on the assumption that electrons and holes have the same relaxation time. At 600 and 900 K the two sets disagree even in its sign, so the bands alone don't settle it. At 300 K they hold only for a perfect crystal, since a real one's defects can outnumber so few carriers.", "The highest power factor is sought among the dopings of 10¹⁷ to 10²¹ per cm³ that give the coefficient the carriers' own sign, and leave the Fermi level within 0.5 eV of the gap. At 300 K its coefficient is under 100 μV/K in size, so the carriers' own conduction of heat would leave a poor thermoelectric.", "The remaining notes are on the crystal's structure and ground state.", "In r²SCAN+rVV10, a gap as narrow as this crystal's is often half the real one, or less."]}, "run_times": {"this_property": ["r²SCAN single point, 2 runs (9 atoms): 6 s (72 k-points) and 9 s (225 k-points) on 4 vCPUs (AMD EPYC).", "r²SCAN single point with band energies, 3 runs (9 atoms, 144 k-points): from 8 s (bands at 4 k-points) to 16 s (bands at 95 k-points) on 4 vCPUs (AMD EPYC), summing to 35 s.", "r²SCAN+SOC single point with band energies, 4 runs (9 atoms, 144 k-points): from 10 s (bands at 3 k-points) to 32 s (bands at 92 k-points) on 16 vCPUs (AMD EPYC), summing to 82 s.", "r²SCAN+SOC single point with band energies, 6 runs (9 atoms, 144 k-points): from 47 s to 7.5 min (both of those: bands at 240 k-points) on 16 vCPUs, summing to 14 min.", "BoltzTraP2, band interpolation and Boltzmann transport, 4 runs (9 atoms, 10 bands): from 34 s (816 irreducible k-points) to 86 s (1,616 irreducible k-points) on 4 vCPUs (AMD EPYC), summing to 3.9 min.", "Together these used 4.5 vCPU-hours."]}}